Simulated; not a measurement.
{"formula": "K2PmPuTe4", "space_group": "P2/m", "property": "magnetic ground state among collinear orders", "method": {"name": "r²SCAN+rVV10", "program": "our DFT code", "known_error": "On compounds of Ce, Yb and the actinides in our tests, it told rightly whether a magnet has a net moment or is an antiferromagnet in 29 of 41, and gave moments to 30 of 43 that have no magnetic order."}, "notes": ["The moments are spins alone, and a site's is that within a sphere whose radius is about 0.4 of its atom's shortest bond.", "The values with spin–orbit coupling rest on a further run, with no atom moved and the spins started along c. All the others leave it out. That run, and the one without it on the same k-points, are VASP's in r²SCAN, since our DFT code can't add it with our PAW files that hold 4f electrons in the core. VASP's hold them there too. A small change in an actinide's spin doesn't show that the coupling matters little.", "Pm is calculated as trivalent, with its 4f electrons held in the core, so their moment and levels are left out. Its PAW file is pslibrary's, regenerated with an added f projector that was set by agreement with VASP.", "A partly filled 5f shell has several states in r²SCAN, and a calculation can end in one that is up to 0.1 eV per atom above the lowest, with another gap and another ranking of the magnetic orders.", "The moments on plutonium are the spins alone, without the orbital moment, which opposes the spin and is usually as large or larger. The real moments on plutonium, and their order, may be quite different, or they may vanish. With five 5f electrons plutonium's real moment is about 1 μB at most, and with six it is zero, so a larger spin here doesn't mean a larger real moment.", "With moments on an open 5f shell, the gap in r²SCAN+rVV10 was typically one to two thirds of HSE06's in our tests, both without spin–orbit coupling, which may narrow them.", "With spin–orbit coupling a gap in r²SCAN+rVV10 is usually too narrow, so it needn't be nearer the real one than the gap without.", "The ground state's values with spin–orbit coupling are our DFT code's without it, plus the changes that VASP finds in r²SCAN, since our DFT code can't add it with our PAW files that hold 4f electrons in the core."], "caution": "Some of these results are doubtful; see the notes after them.", "values": {"magnetic_order_without_4f_moments": "antiferromagnetic", "kind_of_order_is_decided_in_this_method": true, "net_moment_without_4f_moments_μB_per_formula_unit": 0.0, "site_moments_without_4f_moments_μB": {"Pu": [4.97, -4.97]}, "with_spin_orbit": {"sizes_of_spin_moments_without_4f_moments_μB": {"Pu": 4.8}}, "without_it_on_the_same_k_points": {"sizes_of_spin_moments_without_4f_moments_μB": {"Pu": 4.95}}, "list_of_orders": [{"order": "the ground state's order (spins opposed in all of the Pu–Pu pairs at 4.59 Å, all at 7.89 Å and all at 8.49 Å)", "energy_meV_per_magnetic_atom": -2.2}, {"order": "spins opposed in all of the Pu–Pu pairs at 4.59 Å, all at 7.89 Å and none at 8.49 Å", "energy_meV_per_magnetic_atom": -2.1}, {"order": "spins opposed in none of the Pu–Pu pairs at 4.59 Å, none at 7.89 Å and all at 8.49 Å", "energy_meV_per_magnetic_atom": -1.0}, {"order": "spins opposed in none of the Pu–Pu pairs at 4.59 Å, all at 7.89 Å and none at 8.49 Å", "energy_meV_per_magnetic_atom": -0.6}, {"order": "parallel spins", "energy_meV_per_magnetic_atom": 0}]}, "structure": {"cell": {"a": 7.886, "b": 4.592, "c": 8.492, "beta": 108.23}, "sites": [["K", "1a", 0, 0, 0], ["K", "1e", 0.5, 0.5, 0], ["Pm", "1f", 0, 0.5, 0.5], ["Pu", "1g", 0.5, 0, 0.5], ["Te", "2m", 0.2395, 0, 0.7164], ["Te", "2n", 0.2624, 0.5, 0.2851]], "relaxed_in": "r²SCAN+rVV10", "starting_structure": "a calculated one from the Alexandria database"}, "ground_state": {"method": "r²SCAN+rVV10", "program": "our DFT code", "energy_above_hull_meV_per_atom": 0}, "notes_on_the_results": {"notes": ["By their coarse meshes of k-points, the list's energies can be several meV off.", "Spins are opposed in all of the Pu–Pu pairs at 4.59 Å. The spins form alternating (1 1 −1) layers, 3.8 Å apart.", "This is the lowest state found from eight collinear starts. The list's distances and energies, per Pu, are from rougher runs with fewer k-points, on the structure relaxed from parallel spins. With the full k-points, and relaxed only where that promised a gain, this state lies 2.0 meV per Pu below parallel spins. Relaxing this order promised next to no gain, so its structure is the one to which the parallel start relaxed. The list leaves out further states, from +0.1 up.", "The ground state's band edges weren't searched for again with spin–orbit coupling, so its gap with that may be too wide."]}}